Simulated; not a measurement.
{"material": "amorphous Hf₄₆Al₃₀Si₂₄ oxide", "nominal_atomic_percent": {"Al": 10.53, "Hf": 16.14, "O": 64.91, "Si": 8.42}, "how_its_cells_were_made": "The learned potential PET-MAD-S 1.6 cooled 6 melts of about 99 atoms (starting temperature 3900 to 4500 K) at 86 to 99 K/ps, with its pressure corrected to DFT's, to 45% of their starting temperature, and then to 300 K in a few ps. VASP, in r²SCAN+rVV10 without spin, then relaxed each glass's atoms and volume at 0 K. Springs kept the hot anions from pairing. So fast a quench leaves more disorder than a real glass has, and the composition may really crystallise or unmix.", "cell": "Number 1 of 6. One cell's values scatter about the glass's.", "atoms_in_the_cell": {"Al": 10, "Hf": 16, "O": 63, "Si": 8}, "structure": {"method": "A learned potential's quench, last relaxed in r²SCAN+rVV10 by our DFT code.", "cubic_cell_side_angstrom": 10.446, "positions_angstrom": {"Al": [[9.26, 2.99, 4.09], [4.64, 5.06, 9.16], [0.13, 5.86, 8.79], [7.08, 4.77, 0.65], [7.13, 5.2, 3.4], [1.52, 8.54, 3.23], [2.08, 6.78, 6.75], [3.75, 8.73, 1.09], [1.23, 0.34, 0.91], [6.65, 3.02, 5.55]], "Hf": [[6.44, 10.05, 5.41], [8.56, 8.44, 3.94], [4.67, 7.54, 4.36], [3.22, 2.26, 4.52], [9.68, 3.3, 0.9], [0.37, 1.35, 8.62], [8.9, 8.57, 7.36], [1.5, 4.98, 3.73], [9.67, 6.37, 1.63], [4.58, 8.29, 8.34], [3.24, 10.06, 6.08], [1.25, 8.62, 9.28], [3.98, 1.68, 8.74], [4.71, 4.93, 6.18], [7.98, 3.92, 8.49], [1.98, 3.57, 7.32]], "O": [[2.82, 4.16, 5.55], [1.77, 5.51, 8.03], [0.15, 1.74, 0.13], [7.84, 3.25, 0.0], [0.31, 2.64, 7.12], [6.22, 1.79, 2.06], [4.34, 7.35, 2.13], [0.72, 0.89, 2.46], [2.52, 8.39, 7.39], [4.78, 10.08, 1.37], [5.87, 5.14, 1.96], [1.47, 3.05, 3.81], [8.41, 9.48, 5.68], [8.36, 8.76, 9.71], [8.95, 8.44, 1.87], [4.34, 1.94, 0.19], [4.62, 6.3, 7.9], [3.02, 1.67, 6.7], [5.79, 5.8, 4.58], [0.75, 6.97, 2.94], [9.82, 1.5, 4.75], [6.75, 4.18, 6.85], [2.89, 8.63, 4.36], [7.08, 9.95, 7.68], [1.89, 0.58, 4.83], [3.91, 5.4, 0.25], [1.98, 0.14, 9.66], [9.79, 4.5, 9.63], [4.66, 0.48, 4.98], [3.51, 6.49, 5.66], [0.95, 6.16, 5.56], [0.1, 9.39, 3.99], [3.32, 5.17, 2.91], [9.03, 7.15, 5.67], [9.87, 4.58, 4.65], [2.14, 9.23, 1.69], [9.48, 5.12, 7.3], [0.01, 9.64, 0.23], [4.99, 8.65, 6.17], [7.6, 0.09, 3.56], [8.59, 1.85, 8.31], [6.46, 8.44, 4.12], [3.23, 8.21, 9.89], [7.9, 6.42, 0.27], [0.4, 4.65, 1.92], [2.09, 2.54, 9.0], [0.15, 7.44, 7.87], [5.83, 7.97, 9.88], [3.69, 1.73, 2.7], [5.01, 3.17, 5.11], [7.58, 3.64, 4.25], [8.27, 6.57, 3.32], [6.35, 4.86, 9.46], [6.03, 1.93, 8.46], [10.41, 9.91, 7.97], [7.62, 7.12, 8.06], [8.35, 4.7, 1.93], [0.33, 6.93, 10.31], [7.13, 1.46, 6.14], [8.82, 2.23, 2.48], [4.11, 3.8, 8.01], [4.23, 10.27, 7.98], [8.07, 0.31, 0.94]], "Si": [[7.22, 1.11, 7.79], [8.92, 9.45, 0.62], [7.33, 7.46, 9.61], [7.64, 1.09, 2.3], [4.74, 1.24, 1.59], [4.31, 5.7, 1.76], [9.81, 5.74, 5.82], [0.47, 0.6, 4.01]]}}, "density": {"method": "The volume that VASP's r²SCAN+rVV10 gave after the learned potential's quench.", "known_error": "It was 4% from the measured density (root mean square) in 45 oxide glasses and dense films.", "g_per_cm3": 6.35}, "thermal_conductivity": {"method": "Calculated by the harmonic theory of Allen and Feldman, in r²SCAN+rVV10 without spin, by our plane-wave PAW DFT code. That relaxed the cell's atoms again at its volume, to 0.003 eV/Å, and found its force constants by perturbation theory, at 500 eV and Γ. They were interpolated to 4×4×4 wavevectors, with the long-ranged forces of the Born charges. A mode's diffusivity sums its couplings to the others by the heat flux, and we gave that sum's delta function a Gaussian's standard deviation of 1.4 meV, which is four spacings of the lower half of the modes. The modes have Bose–Einstein statistics, and the structure is frozen at every temperature. Anharmonicity, the long free paths of sound waves, any electrons' heat and a film's interfaces are left out.", "known_error": "It usually reads low, and it failed its check on films. For about 55 bulk oxide glasses at room temperature, it gave a median 0.8 of the measured value, and 0.65 to 1.1 for eight in ten. About a quarter of those were measured as diffusivities, which we multiplied by our own heat capacities. For 19 oxide and nitride films the median was 0.8 too, but that range was 0.5 to 1.6, and it predicted the changes between one laboratory's films no better than assuming none. In–Zn and In–Ga–Zn oxides read 0.45 to 0.75, and no oxide of Hf or Zr could be checked. Other temperatures are nearly unchecked, and the cold values can be much lower still, as Si₃N₄'s was at 100 K.", "at_300_k_w_per_m_k": 0.802, "along_x_y_and_z_at_300_k_w_per_m_k": [0.767, 0.825, 0.814], "by_temperature_w_per_m_k": {"100 K": 0.351, "150 K": 0.511, "200 K": 0.637, "250 K": 0.732, "300 K": 0.802, "400 K": 0.893, "500 K": 0.946, "600 K": 0.978}}, "dielectric_response": {"method": "Perturbation theory in r²SCAN+rVV10 by our DFT code, on a shifted 2×2×2 mesh, with the ions' part from the harmonic modes at Γ. One soft mode can dominate that part in a cell.", "known_error": "These weren't themselves checked against measurements. In 356 oxide cells both constants were a median 2% above those of a method in VASP, whose static constant erred by about 25% against measured oxides. That one was 1.6 to 1.8 times too high for five of nine films with much La or Zr, and only 0.4 to 0.6 of the four highest measured constants, those of Nb₂O₅, SrTa₂O₆, LaLuO₃ and a bismuth borate.", "electronic_dielectric_constant": 3.5, "static_dielectric_constant": 12.7, "mean_born_charges_e": {"Al": 2.96, "Hf": 4.71, "O": -2.11, "Si": 3.47}}, "run_times": ["r²SCAN+rVV10 relaxation, perturbation theory with a field and Allen–Feldman sums in our DFT code (97 atoms): 571 s on 16 vCPUs (AMD EPYC)."]}